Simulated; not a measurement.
{"material": "amorphous SiO₂/largely crystalline HfO₂ with an oxide layer of 50% Be and 50% P", "family": "dipole layers between amorphous silica and largely crystalline hafnia", "design": {"dopant": "Be", "codopant": "P", "share": 50}, "added_cations_1e14_per_cm2": {"Be": 3.63, "P": 3.63}, "method": "Learned potentials made this structure. NEP89 quenched the two films, and PET-MAD relaxed them, and then, with every mass set to 25 u, melted the middle of the stack at 5000 K, held it at 3200 K for 4.5 ps, cooled it to 1400 K in 9 ps and then to 100 K, and relaxed it. r²SCAN at 500 eV (PAW, Γ point, dipole correction) then relaxed it for up to 12 steps, towards 0.12 eV/Å. Atoms tagged 0 stayed where the potentials put them, and those tagged 2 moved as one body. The undoped stacks' and crystalline oxides' values were calculated beforehand in the DFT code, with the same PAW files. A threshold shift is the vacuum step of a blank, which is the same stack with a layer of HfO₂, less this stack's. In trials with P alone, no chain of bonds joined the silica to the hafnia in 3 of 16 cells. The shift of such a cell is that of two separate faces with the oxide between them, and not of a bonded gate stack.", "check_against_measurements": "This method missed its check: for six elements, differences between mean shifts were 0.32 V off, where 0.25 was allowed and predicting no change gives 0.44. That supports a large change's direction, and not its size. The other quantities are unchecked. No measured shift was compared for Be. No measured shift was compared for P.", "limits": "There is no silicon channel, gate metal or fixed charge, and the layer was put at the interface by hand. The potentials have no explicit long-range electrostatics. PET-MAD's energies favour large dipoles more than r²SCAN's do, so it probably exaggerates differences between layers. The slab's free faces can set its gap. The melt's height is fixed by an assumed volume for each oxide, which the added thickness mostly repeats.", "note": "This is one small glass. Its step scatters from glass to glass by 0.6 to 1.2 V, depending on the layer, so only the mean of many is a prediction. A state's shares are as the DFT code divides it among the atoms, and another division would give other shares.", "zero_of_the_shifts": "The blank only adds HfO₂ to HfO₂, which should shift nothing, yet its vacuum step lies 0.26 ± 0.05 V from that of the stack with no layer, for an unknown cause. So the zero of these shifts is unsure by about that much, and those from the blank were mostly more negative than the measured ones. This layer's mean shift is negative from the blank and positive from the stack with no layer, so the calculation doesn't show which way it moves a threshold.", "threshold_shift_of_all_cells_V": {"mean": -0.254, "standard_error": 0.106, "cells": 126, "mean_from_the_stack_with_no_layer": 0.026}, "r2SCAN": {"vacuum_step_hafnia_less_silica_eV": -1.647, "slab_gap_eV": 3.909, "highest_filled_state_shares": {"Si": 0.03, "O": 0.94, "Hf": 0.01, "P": 0.0, "Be": 0.02}, "lowest_empty_state_shares": {"Si": 0.0, "O": 0.39, "Hf": 0.6, "P": 0.0, "Be": 0.0}, "threshold_shift_V": 0.167, "largest_force_left_eV_per_angstrom": 0.094, "dopants": {"Be": {"effective_coordination_number": 3.63, "oxygen_bond_angstrom": 1.627, "share_of_its_oxygens_on_Si": 0.13, "share_of_its_oxygens_on_Hf": 0.73}, "P": {"effective_coordination_number": 3.93, "oxygen_bond_angstrom": 1.539, "share_of_its_oxygens_on_Si": 0.13, "share_of_its_oxygens_on_Hf": 0.6}}, "Si_O_Si_bridges": 44, "oxygens_on_one_Si": 8, "O_O_bonds": 0}, "structure_from_the_learned_potentials": {"cell_angstrom": [10.5, 10.5, 29.0], "elements": "Si O Si O O O O O O Si O O Si O O O Si O O O Si O O O Si O O O O O Si O Si Si Si Si Si Si O O O O O Si Si O O O Si O O Si O Si Si O O Si O Si O O O O Si O O O O O Si O O Hf O O O O O O O O Hf Hf O Hf O O Hf O O O O O O O O O Hf Hf Hf Hf Hf Hf Hf O Hf O O O O O Hf Hf Hf Hf O O O Hf O O O Hf O O O Hf O O O O O Hf Hf O O O O Hf O Hf O O P O O O P P O O O O O O Be O Be O Be P Be O O O", "tags": "0010100110000100011111110000010100001110001101101101011001100100011011102112212211121121212121122212121112211112112122112222112222121221121212211111111111111111111111", "positions_angstrom": [[4.132, 8.754, 5.998], [2.688, 8.373, 5.296], [1.228, 9.679, 12.954], [7.721, 10.191, 6.359], [0.404, 9.769, 18.714], [3.812, 10.216, 6.606], [1.936, 1.716, 6.116], [4.192, 3.456, 10.153], [6.424, 9.528, 14.464], [5.612, 3.394, 6.71], [0.353, 2.418, 8.206], [10.269, 0.332, 6.712], [8.254, 7.881, 8.533], [9.146, 2.684, 10.385], [8.756, 3.938, 7.968], [3.432, 5.638, 8.416], [9.342, 2.672, 8.8], [2.806, 1.729, 11.238], [3.942, 7.814, 12.805], [6.613, 2.947, 11.003], [4.555, 7.971, 11.224], [6.629, 5.125, 9.835], [9.108, 5.13, 14.514], [1.402, 6.449, 10.171], [0.407, 1.832, 6.668], [3.043, 1.366, 8.386], [9.001, 9.326, 8.516], [4.945, 4.82, 6.286], [0.233, 7.231, 5.617], [0.932, 8.255, 12.192], [9.237, 6.753, 6.056], [3.496, 7.813, 10.012], [8.638, 3.799, 6.341], [2.546, 6.866, 9.041], [3.883, 5.871, 6.861], [1.753, 7.31, 6.143], [1.097, 6.719, 11.753], [9.006, 6.173, 13.275], [4.993, 0.959, 9.86], [9.83, 2.774, 5.841], [2.514, 5.866, 5.966], [5.71, 3.415, 8.314], [8.486, 2.02, 12.781], [3.366, 0.981, 12.618], [7.04, 8.724, 6.14], [7.784, 5.873, 12.236], [4.993, 0.915, 12.471], [8.46, 1.379, 8.322], [5.776, 3.755, 9.87], [2.693, 10.023, 12.343], [4.424, 7.41, 6.886], [9.729, 1.368, 13.615], [5.634, 8.903, 5.336], [7.053, 6.286, 10.86], [7.932, 2.053, 11.299], [9.16, 6.843, 7.679], [8.917, 5.226, 5.628], [3.664, 1.905, 9.854], [7.954, 7.356, 10.027], [3.354, 1.25, 6.817], [6.888, 8.104, 7.662], [8.822, 7.661, 13.936], [7.098, 3.296, 6.044], [4.581, 2.198, 6.306], [8.854, 0.055, 7.472], [5.578, 6.765, 11.267], [4.167, 4.13, 15.508], [1.863, 7.658, 7.763], [5.453, 9.257, 11.112], [0.145, 0.361, 12.646], [5.742, 0.333, 11.147], [8.114, 7.74, 5.393], [9.14, 1.507, 23.65], [2.695, 5.027, 16.481], [10.239, 2.05, 19.292], [6.331, 1.504, 23.7], [9.141, 5.009, 23.647], [5.315, 10.151, 18.997], [1.401, 3.255, 21.888], [3.896, 8.505, 23.651], [6.673, 8.642, 16.602], [2.604, 5.062, 20.117], [6.794, 8.86, 18.649], [10.435, 10.254, 23.276], [8.319, 6.277, 17.634], [6.635, 3.357, 19.366], [3.891, 1.512, 23.646], [8.242, 8.44, 19.98], [7.768, 1.506, 22.177], [7.75, 1.673, 20.099], [3.932, 6.754, 21.691], [5.629, 0.46, 16.399], [9.147, 8.507, 23.65], [0.96, 4.528, 15.881], [3.291, 6.661, 17.528], [3.888, 5.009, 23.651], [6.33, 5.005, 23.701], [3.926, 3.262, 21.691], [8.433, 9.085, 15.235], [5.185, 6.756, 23.276], [7.818, 4.888, 16.274], [2.52, 5.007, 22.175], [9.247, 0.262, 19.529], [9.211, 6.27, 19.377], [3.948, 6.573, 19.549], [6.651, 3.256, 21.887], [10.438, 6.756, 23.272], [2.393, 3.632, 17.876], [8.124, 10.346, 18.077], [7.795, 4.942, 20.103], [5.022, 2.181, 18.764], [9.177, 3.254, 21.693], [0.354, 3.065, 17.558], [2.312, 0.355, 15.798], [7.768, 5.006, 22.176], [3.496, 3.304, 19.551], [9.18, 10.254, 21.692], [1.081, 5.006, 23.698], [0.965, 1.45, 16.628], [3.397, 10.243, 19.492], [1.081, 1.505, 23.704], [6.337, 8.507, 23.702], [6.654, 10.255, 21.884], [5.18, 3.256, 23.274], [7.003, 3.681, 17.55], [3.012, 1.342, 14.168], [6.656, 6.757, 21.89], [5.188, 10.254, 23.275], [1.404, 10.256, 21.888], [3.931, 10.252, 21.694], [9.866, 8.671, 16.646], [9.181, 6.757, 21.69], [6.532, 3.956, 14.567], [2.523, 8.507, 22.177], [2.517, 1.506, 22.177], [5.025, 4.669, 19.508], [5.66, 7.363, 19.187], [1.407, 6.758, 21.882], [2.623, 1.508, 20.105], [10.431, 3.254, 23.277], [0.353, 7.287, 18.494], [7.773, 8.506, 22.178], [1.088, 8.504, 23.7], [2.882, 8.395, 19.982], [5.653, 9.569, 15.775], [1.858, 8.746, 16.98], [7.341, 0.545, 11.026], [0.013, 2.608, 14.206], [3.473, 6.542, 13.521], [0.477, 8.594, 17.706], [10.258, 4.53, 19.263], [5.932, 5.965, 15.77], [9.064, 0.288, 14.668], [3.365, 0.452, 17.604], [4.224, 8.964, 15.829], [4.672, 5.522, 13.561], [4.961, 0.874, 17.788], [2.368, 5.967, 12.61], [10.174, 3.887, 15.005], [2.972, 6.75, 14.949], [9.896, 3.318, 20.184], [5.383, 4.849, 14.886], [3.163, 7.887, 16.475], [1.37, 9.57, 14.558], [10.311, 5.962, 12.314], [9.314, 3.515, 16.425]]}, "structure_after_r2SCAN": {"cell_angstrom": [10.5, 10.5, 29.0], "elements": "Si O Si O O O O O O Si O O Si O O O Si O O O Si O O O Si O O O O O Si O Si Si Si Si Si Si O O O O O Si Si O O O Si O O Si O Si Si O O Si O Si O O O O Si O O O O O Si O O Hf O O O O O O O O Hf Hf O Hf O O Hf O O O O O O O O O Hf Hf Hf Hf Hf Hf Hf O Hf O O O O O Hf Hf Hf Hf O O O Hf O O O Hf O O O Hf O O O O O Hf Hf O O O O Hf O Hf O O P O O O P P O O O O O O Be O Be O Be P Be O O O", "tags": "0010100110000100011111110000010100001110001101101101011001100100011011102112212211121121212121122212121112211112112122112222112222121221121212211111111111111111111111", "positions_angstrom": [[4.132, 8.754, 5.998], [2.688, 8.373, 5.296], [1.184, 9.489, 12.65], [7.721, 10.191, 6.359], [0.42, 9.214, 18.388], [3.812, 10.216, 6.606], [1.936, 1.716, 6.116], [4.174, 3.476, 10.154], [6.426, 9.189, 14.068], [5.612, 3.394, 6.71], [0.353, 2.418, 8.206], [10.269, 0.332, 6.712], [8.254, 7.881, 8.533], [9.136, 2.684, 10.384], [8.756, 3.938, 7.968], [3.432, 5.638, 8.416], [9.342, 2.672, 8.8], [2.754, 1.715, 11.169], [3.876, 7.709, 12.719], [6.606, 2.967, 10.995], [4.524, 7.988, 11.176], [6.595, 5.138, 9.776], [9.073, 4.877, 14.278], [1.336, 6.286, 9.982], [0.407, 1.832, 6.668], [3.043, 1.366, 8.386], [9.001, 9.326, 8.516], [4.945, 4.82, 6.286], [0.233, 7.231, 5.617], [0.868, 8.121, 11.834], [9.237, 6.753, 6.056], [3.414, 7.821, 10.022], [8.638, 3.799, 6.341], [2.546, 6.866, 9.041], [3.883, 5.871, 6.861], [1.753, 7.31, 6.143], [1.023, 6.56, 11.538], [8.987, 6.041, 13.146], [4.994, 1.013, 9.813], [9.83, 2.774, 5.841], [2.514, 5.866, 5.966], [5.71, 3.415, 8.314], [8.45, 1.887, 12.742], [3.291, 0.858, 12.472], [7.04, 8.724, 6.14], [7.723, 5.792, 12.157], [4.923, 0.862, 12.401], [8.46, 1.379, 8.322], [5.76, 3.763, 9.86], [2.652, 9.908, 12.063], [4.424, 7.41, 6.886], [9.734, 1.165, 13.446], [5.634, 8.903, 5.336], [7.028, 6.287, 10.802], [7.906, 2.038, 11.264], [9.16, 6.843, 7.679], [8.917, 5.226, 5.628], [3.651, 1.934, 9.823], [7.97, 7.354, 10.024], [3.354, 1.25, 6.817], [6.888, 8.104, 7.662], [8.846, 7.484, 13.856], [7.098, 3.296, 6.044], [4.581, 2.198, 6.306], [8.854, 0.055, 7.472], [5.567, 6.806, 11.177], [4.054, 3.69, 14.886], [1.863, 7.658, 7.763], [5.405, 9.27, 11.006], [0.091, 0.173, 12.42], [5.718, 0.334, 11.08], [8.114, 7.74, 5.393], [9.092, 0.916, 23.161], [2.683, 4.53, 16.071], [10.132, 1.494, 18.822], [6.283, 0.914, 23.211], [9.092, 4.418, 23.158], [5.265, 9.5, 18.538], [1.353, 2.665, 21.399], [3.848, 7.914, 23.162], [6.559, 8.081, 16.131], [2.568, 4.461, 19.628], [6.712, 8.187, 18.158], [10.387, 9.663, 22.788], [8.203, 5.873, 17.278], [6.602, 2.795, 18.88], [3.843, 0.921, 23.157], [8.197, 7.962, 19.502], [7.72, 0.916, 21.688], [7.674, 1.023, 19.577], [3.884, 6.164, 21.202], [5.666, -0.037, 16.057], [9.098, 7.917, 23.162], [0.868, 4.254, 15.639], [3.285, 6.13, 17.129], [3.84, 4.418, 23.162], [6.282, 4.414, 23.212], [3.878, 2.672, 21.202], [8.458, 8.921, 15.182], [5.137, 6.165, 22.788], [7.714, 4.482, 15.89], [2.471, 4.416, 21.686], [9.157, -0.329, 18.993], [9.207, 5.73, 18.957], [3.909, 5.968, 19.097], [6.603, 2.665, 21.398], [10.39, 6.165, 22.783], [2.406, 3.044, 17.372], [8.215, 9.626, 17.383], [7.788, 4.355, 19.622], [5.032, 1.572, 18.387], [9.129, 2.664, 21.204], [0.299, 2.615, 17.147], [2.249, -0.073, 15.511], [7.72, 4.416, 21.688], [3.465, 2.691, 19.063], [9.132, 9.664, 21.204], [1.033, 4.416, 23.209], [0.828, 0.918, 16.328], [3.328, 9.64, 19.03], [1.032, 0.914, 23.215], [6.289, 7.917, 23.213], [6.606, 9.664, 21.396], [5.132, 2.666, 22.786], [6.901, 3.162, 17.064], [2.886, 1.091, 14.022], [6.608, 6.166, 21.401], [5.14, 9.664, 22.786], [1.356, 9.666, 21.4], [3.882, 9.662, 21.205], [10.036, 8.137, 16.234], [9.132, 6.167, 21.202], [6.493, 3.698, 14.068], [2.475, 7.916, 21.688], [2.469, 0.916, 21.688], [4.987, 4.074, 19.04], [5.662, 6.717, 18.77], [1.359, 6.167, 21.394], [2.569, 0.92, 19.633], [10.383, 2.664, 22.788], [0.368, 6.735, 18.12], [7.724, 7.916, 21.689], [1.039, 7.914, 23.211], [2.847, 7.789, 19.532], [5.621, 9.115, 15.341], [1.957, 8.27, 16.719], [7.308, 0.546, 10.939], [0.098, 2.391, 13.962], [3.436, 6.345, 13.253], [0.546, 8.054, 17.36], [10.249, 3.984, 18.846], [5.753, 5.481, 15.523], [9.106, 0.092, 14.523], [3.368, 0.003, 17.215], [4.183, 8.544, 15.408], [4.65, 5.353, 13.206], [4.958, 0.297, 17.414], [2.348, 5.829, 12.312], [10.135, 3.65, 14.728], [2.902, 6.392, 14.68], [9.848, 2.745, 19.726], [5.296, 4.494, 14.455], [3.165, 7.387, 16.057], [1.353, 9.188, 14.223], [10.274, 5.811, 12.167], [9.24, 3.142, 16.072]]}, "run_times": ["melt and quench of 2 cells with the learned potential PET-MAD, 64 runs (166 atoms): 2,256 to 5,092 s each on 4 vCPUs (AMD EPYC, Intel Xeon).", "r²SCAN relaxation, 126 runs (166 atoms): 120 to 810 s each on 16 vCPUs (AMD EPYC, Intel Xeon).", "HSE06 single point, 4 runs (166 atoms): 592 to 668 s each on 16 vCPUs (AMD EPYC, Intel Xeon)."]}